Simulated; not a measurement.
{"material": "Fd-3m LaRu₂(111) on R-3m Ti₅Al₂C₃(0001)", "family": "joints between two conductors", "design": {"substrate": "Ti5Al2C3", "film": "LaRu2", "fit": 1}, "method": "One abrupt interface between two stoichiometric slabs in vacuum, at 0 K, with the film strained to the substrate. Indices are on the axes of each space group's standard setting. Each crystal was relaxed beforehand in r²SCAN+rVV10 in VASP. The learned potential PET-MAD ranked its faces and endings, and with D3 chose the arrangement, and but for magnetic metals and some other magnets set the film's thinning and inner displacements and each slab's far face, which DFT holds as they are. r²SCAN+rVV10 in our DFT code (PAW, 480 eV, dipole correction) relaxed up to 6 Å on each side of the interface, and the same atoms of each slab alone, for up to three pairs of endings. The values are those of the pair with the highest work of separation less the cost of its two cuts, which is the potential's less what the bare slabs gain in DFT.", "check_against_measurements": {"summary": "The works were compared with published values for 30 pairs. The 6 pairs of solid elements, whose values rest on estimated surface energies, were 0.27 J/m² off (root mean square), but the 24 of a metal on a carbide, nitride or boride, mostly measured as liquid drops and then raised by 28% (the median by which the solid metals' calculated surface energies exceed their liquids' measured surface tensions), were 1.3 J/m² too high on average, and their differences hardly beat predicting none (1.15 against 1.26 J/m²). The work functions of 41 faces, nearly all of elements, were 0.31 eV off, and 0.11 eV too low on average. Works between other compounds, and the distance, are unchecked. About a fifth of the library was added after this comparison: most of its magnets, ordered alloys and semimetals, every crystal of over 24 atoms, and those with Pr, Nd or a noble gas.", "properties": {"work of separation": {"bar": "missed, with an error in a change of 1.18 J/m², against a bar of 0.45 and 1.44 for predicting no change", "least_change_taken_as_resolved": "1.45 J/m²"}, "contact potential": {"bar": "missed, with an error in a change of 0.41 eV, against a bar of 0.30 and 0.82 for predicting no change", "least_change_taken_as_resolved": "0.45 eV"}}}, "warnings": ["Nothing tests how far the two crystals would react in time, or whether this interface could be grown. Other faces, endings or oxygen contents can give very different values."], "substrate": {"formula": "Ti5Al2C3", "space_group": "R-3m", "lattice_lengths_A": [3.061, 3.061, 48.44], "face": "(0001)", "cells_in_the_ending": 1, "outer_planes_before_relaxing": "Ti, C at 1.1 Å, Ti at 2.4 Å", "on_the_relaxed_bare_face": "each element's outermost atom lies at a depth of 0.0 Å for Ti, 1.0 Å for C and 7.0 Å for Al", "bare_work_function_eV": 4.82}, "film": {"formula": "LaRu2", "space_group": "Fd-3m", "lattice_lengths_A": [7.657, 7.657, 7.657], "face": "(111)", "cells_in_the_ending": 1, "outer_planes_before_relaxing": "Ru, La at 0.6 Å, Ru₃ at 2.2 Å", "on_the_relaxed_bare_face": "each element's outermost atom lies at a depth of 0.0 Å for Ru and 0.0 Å for La", "note": "The lattice lengths are the unstrained crystal's, and the bare levels the strained film's.", "bare_work_function_eV": 2.77}, "fit": "1 cell of LaRu₂(111) on 3 of Ti₅Al₂C₃(0001), with [1-10] along [10-10], in 24.3 Å² and 48 atoms; the film is strained by −2.1% and −2.1% in the plane and +3.9% along its normal", "values": {"work_of_separation_J_per_m2": 3.0, "shortest_distance_across_A": 2.56, "contact_potential_eV": -2.05}, "standard_errors": {"work_of_separation_J_per_m2": 0.02, "contact_potential_eV": 0.36, "shortest_distance_across_A": 0.02}, "definitions": {"work_of_separation_J_per_m2": "The energy to part the interface into two relaxed slabs, with the film still strained.", "shortest_distance_across_A": "The shortest distance between an atom of the substrate and one of the film.", "contact_potential_eV": "The film's work function less the substrate's, on the bare faces that join.", "standard_errors": "Rough allowances for tied endings, a field in a slab, charge in r²SCAN's bands or a semimetal's gap on the k-mesh. They aren't statistical, and leave out the method's own error."}, "search": ["the learned potential PET-MAD, with D3's dispersion, relaxed 48 placings of 6 pairs of endings, and has a work of separation of 3.31 J/m² for this one", "Ti₅Al₂C₃ ends, before relaxing and in one cell of its face, in Ti, C at 1.1 Å, Ti at 2.4 Å", "LaRu₂ ends, before relaxing and in one cell of its face, in Ru, La at 0.6 Å, Ru₃ at 2.2 Å"], "other_endings": ["in the same DFT with LaRu₂ ending in La, Ru₃ at 1.7 Å, which ranks 0.16 J/m² behind: contact potential −2.77 eV and work of separation 3.03 J/m², with a bare work function of 2.05 eV for LaRu₂ and Ru–Ti nearest across (its joined cell's furthest atom, of La, moved 2.85 Å; less sure, for a rearranged joined cell)", "in the same DFT with Ti₅Al₂C₃ ending in Al, Ti at 2.3 Å, which ranks 0.18 J/m² behind: contact potential −1.52 eV and work of separation 2.82 J/m², with a bare work function of 4.29 eV for Ti₅Al₂C₃ and Ru–Al nearest across (its joined cell's furthest atom, of Al, moved 0.82 Å)", "another pair of endings ties with the first, in this ranking or in the potential's alone, so its values could have come first"], "bonding": "shortest distance across 2.56 Å (Ru–Ti, the film's atom first); contacts within 1.17 times their covalent radii and 0.7 Å of both atoms' shortest: Ru–Ti 12.3 per nm² at 2.56–2.60 Å", "structure": {"cell_A": [[0.0, 5.302, 0.0], [-4.591, -2.651, 0.0], [0.0, 0.0, 43.2]], "symbols": "Al Ti C Ti Al Ti C Ti C Ti Al Ti C Ti Al Ti C Ti C Ti Al Ti C Ti Al Ti C Ti C Ti La Ru Ru Ru La Ru La Ru Ru Ru La Ru La Ru Ru Ru La Ru", "substrate_atoms": 30, "positions_from_the_learned_potential_A": [[-1.52, 0.88, 7.15], [-3.06, -0.0, 9.38], [-3.06, 1.77, 10.54], [-1.53, 0.88, 11.68], [-3.06, 0.0, 13.93], [-1.53, 0.88, 16.22], [-3.06, 1.77, 17.29], [-3.06, 0.01, 18.6], [-1.54, 0.89, 19.87], [-3.14, 1.81, 21.01], [-3.06, 3.53, 7.15], [-4.59, 2.65, 9.38], [-4.59, -0.88, 10.54], [-3.06, 3.53, 11.68], [-4.59, -2.65, 13.93], [-3.06, -1.77, 16.22], [-4.59, -0.88, 17.29], [-4.59, 2.65, 18.56], [-3.04, 3.53, 19.86], [-4.57, -0.97, 20.93], [-4.59, 0.88, 7.15], [-1.53, 2.65, 9.38], [-1.53, 4.42, 10.54], [-4.59, 0.88, 11.68], [-1.53, 2.65, 13.93], [-0.0, 3.53, 16.22], [-1.53, 4.42, 17.29], [-1.53, 2.65, 18.6], [-0.01, 3.54, 19.89], [-1.48, -0.82, 20.97], [-2.97, 0.24, 36.05], [-0.65, 1.56, 34.5], [-2.95, 2.89, 34.5], [-0.64, 4.25, 34.5], [-2.96, 0.24, 32.72], [-1.42, 2.9, 32.25], [-4.49, -2.41, 31.61], [-2.19, -1.07, 29.9], [-4.48, 0.24, 29.9], [-2.18, 1.59, 29.9], [-4.44, -2.4, 28.18], [-2.91, 0.27, 27.61], [-1.31, 2.88, 27.08], [-3.62, 1.63, 25.31], [-1.47, 0.14, 25.29], [-3.55, -1.19, 25.32], [-1.19, 2.73, 23.69], [-4.47, -2.49, 22.91]], "relaxed_positions_A": [[-1.52, 0.88, 7.15], [-3.06, -0.0, 9.38], [-3.06, 1.77, 10.54], [-1.53, 0.88, 11.68], [-3.06, 0.0, 13.93], [-1.53, 0.88, 16.22], [-3.06, 1.77, 17.3], [-3.06, 0.0, 18.6], [-1.53, 0.88, 19.87], [-3.13, 1.81, 20.99], [-3.06, 3.53, 7.15], [-4.59, 2.65, 9.38], [-4.59, -0.88, 10.54], [-3.06, 3.53, 11.68], [-4.59, -2.65, 13.93], [-3.06, -1.77, 16.22], [-4.6, -0.88, 17.3], [-4.59, 2.65, 18.56], [-3.07, 3.54, 19.88], [-4.6, -0.96, 20.98], [-4.59, 0.88, 7.15], [-1.53, 2.65, 9.38], [-1.53, 4.42, 10.54], [-4.59, 0.88, 11.68], [-1.53, 2.65, 13.93], [0.0, 3.53, 16.22], [-1.53, 4.42, 17.3], [-1.53, 2.65, 18.59], [0.0, 3.54, 19.88], [-1.47, -0.84, 20.98], [-3.09, 0.22, 36.15], [-0.78, 1.53, 34.6], [-3.07, 2.87, 34.59], [-0.76, 4.22, 34.59], [-3.08, 0.22, 32.82], [-1.55, 2.87, 32.35], [-4.61, -2.43, 31.71], [-2.32, -1.09, 29.99], [-4.6, 0.22, 30.0], [-2.3, 1.57, 30.0], [-4.54, -2.45, 28.33], [-2.96, 0.22, 27.71], [-1.47, 2.83, 27.15], [-3.91, 1.64, 25.36], [-1.74, 0.09, 25.45], [-3.84, -1.23, 25.38], [-1.49, 2.67, 23.77], [-4.59, -2.61, 22.94]], "largest_force_eV_per_A": 0.06}, "run_times": ["structure search with the learned potential PET-MAD and D3 (48 atoms): 174 s on 16 vCPUs (AMD EPYC).", "r²SCAN+rVV10 relaxation of a slab in our DFT code, 5 runs (30 to 48 atoms): 48 to 301 s each on 16 vCPUs (Intel Xeon).", "r²SCAN+rVV10 single point of a slab in our DFT code, 5 runs (30 to 48 atoms): 53 to 304 s each on 16 vCPUs (Intel Xeon).", "r²SCAN+rVV10 relaxation of a slab in our DFT code, 3 runs (18 atoms): 89 to 452 s each on 16 vCPUs (Intel Xeon).", "r²SCAN+rVV10 single point of a slab in our DFT code, 2 runs (18 atoms): 119 to 139 s each on 16 vCPUs (Intel Xeon)."]}